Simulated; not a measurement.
{"material": "amorphous SiO₂/largely crystalline HfO₂ with an oxide layer of 75% Al and 25% Ac", "family": "dipole layers between amorphous silica and largely crystalline hafnia", "design": {"dopant": "Ac", "codopant": "Al", "share": 75}, "added_cations_1e14_per_cm2": {"Ac": 1.81, "Al": 5.44}, "method": "Learned potentials made this structure. NEP89 quenched the two films, and PET-MAD relaxed them, and then, with every mass set to 25 u, melted the middle of the stack at 5000 K, held it at 3200 K for 4.5 ps, cooled it to 1400 K in 9 ps and then to 100 K, and relaxed it. r²SCAN at 500 eV (PAW, Γ point, dipole correction) then relaxed it for up to 12 steps, towards 0.12 eV/Å. Atoms tagged 0 stayed where the potentials put them, and those tagged 2 moved as one body. The undoped stacks' and crystalline oxides' values were calculated beforehand in the DFT code, with the same PAW files. A threshold shift is the vacuum step of a blank, which is the same stack with a layer of HfO₂, less this stack's.", "check_against_measurements": "This method missed its check: for six elements, differences between mean shifts were 0.32 V off, where 0.25 was allowed and predicting no change gives 0.44. That supports a large change's direction, and not its size. The other quantities are unchecked. No measured shift was compared for Ac. Measured with Al alone, in other stacks: +40 mV for each 10¹⁴/cm² (Suarez-Segovia et al., IEEE Electron Device Letters), and +0.12 V for 0.56 nm of its oxide (Zheng et al., IEEE Transactions on Electron Devices, 2022).", "limits": "There is no silicon channel, gate metal or fixed charge, and the layer was put at the interface by hand. The potentials have no explicit long-range electrostatics. PET-MAD's energies favour large dipoles more than r²SCAN's do, so it probably exaggerates differences between layers. The slab's free faces can set its gap. The melt's height is fixed by an assumed volume for each oxide, which the added thickness mostly repeats.", "note": "This is one small glass. Its step scatters from glass to glass by 0.6 to 1.2 V, depending on the layer, so only the mean of many is a prediction. A state's shares are as the DFT code divides it among the atoms, and another division would give other shares.", "zero_of_the_shifts": "The blank only adds HfO₂ to HfO₂, which should shift nothing, yet its vacuum step lies 0.26 ± 0.05 V from that of the stack with no layer, for an unknown cause. So the zero of these shifts is unsure by about that much, and those from the blank were mostly more negative than the measured ones. This layer's mean shift is negative from the blank and positive from the stack with no layer, so the calculation doesn't show which way it moves a threshold.", "threshold_shift_of_all_cells_V": {"mean": -0.082, "standard_error": 0.082, "cells": 128, "mean_from_the_stack_with_no_layer": 0.183}, "r2SCAN": {"vacuum_step_hafnia_less_silica_eV": 0.566, "slab_gap_eV": 3.365, "highest_filled_state_shares": {"O": 0.93, "Si": 0.02, "Hf": 0.02, "Al": 0.01, "Ac": 0.02}, "lowest_empty_state_shares": {"O": 0.66, "Si": 0.23, "Hf": 0.0, "Al": 0.01, "Ac": 0.1}, "threshold_shift_V": -2.472, "largest_force_left_eV_per_angstrom": 0.08, "dopants": {"Ac": {"effective_coordination_number": 4.49, "oxygen_bond_angstrom": 2.412, "share_of_its_oxygens_on_Si": 0.56, "share_of_its_oxygens_on_Hf": 0.56}, "Al": {"effective_coordination_number": 3.99, "oxygen_bond_angstrom": 1.785, "share_of_its_oxygens_on_Si": 0.38, "share_of_its_oxygens_on_Hf": 0.76}}, "Si_O_Si_bridges": 40, "oxygens_on_one_Si": 16, "O_O_bonds": 0}, "structure_from_the_learned_potentials": {"cell_angstrom": [10.5, 10.5, 29.0], "elements": "O O O O O Si O Si O O O O Si O Si O Si O Si O O O O Si O Si Si Si O Si O O O Si O Si Si O Si Si O O Si O O Si O Si O O O O O O O Si Si O O O O Si O O O O O O Si O O Si O Hf O O O O Hf Hf O O Hf O O Hf O O Hf O Hf O O O O O Hf O Hf O O O O O O O Hf O O O Hf Hf Hf O O Hf O Hf Hf O O O Hf Hf Hf O O O O O O Hf Hf Hf O O Hf O O O O O O Hf Al Al O O Ac Al Al O Al O O O O Ac O Al O O O O", "tags": "00010111010101100110000000010110111000000010110111001100010111111011110112222121121122112121222212112222122121122112121222111122211211121111121211111111111111111111", "positions_angstrom": [[1.98, 3.914, 7.975], [7.871, 2.614, 8.092], [5.545, 5.747, 6.597], [4.357, 7.668, 9.809], [4.013, 0.08, 6.016], [0.903, 1.425, 11.899], [3.228, 5.2, 10.243], [2.196, 4.635, 13.914], [9.98, 6.447, 5.215], [8.957, 0.804, 10.035], [4.756, 4.007, 8.364], [6.549, 8.955, 10.414], [0.583, 4.335, 8.704], [6.808, 7.169, 12.426], [3.351, 8.249, 10.997], [0.914, 9.46, 8.954], [7.845, 2.907, 6.478], [10.358, 2.544, 12.402], [1.996, 0.063, 9.558], [8.814, 4.104, 5.956], [8.344, 1.584, 5.642], [6.611, 7.559, 8.274], [1.002, 4.284, 5.561], [5.262, 9.753, 6.633], [1.362, 9.98, 6.44], [8.335, 0.04, 6.164], [10.143, 5.045, 6.055], [9.023, 0.158, 11.566], [5.351, 8.254, 6.009], [5.892, 5.31, 15.443], [0.04, 0.058, 12.119], [2.798, 0.661, 8.268], [5.035, 4.132, 16.13], [7.6, 8.019, 11.297], [2.369, 1.401, 12.549], [9.176, 7.733, 5.853], [5.084, 4.227, 6.795], [10.095, 8.07, 7.15], [2.203, 3.553, 6.387], [0.196, 9.522, 7.505], [6.27, 3.27, 6.227], [4.989, 9.603, 8.22], [0.393, 3.551, 15.983], [9.394, 0.018, 7.42], [8.552, 9.159, 11.859], [4.458, 4.196, 10.057], [2.123, 1.965, 6.082], [1.917, 5.776, 10.996], [4.975, 1.432, 12.744], [5.786, 4.905, 10.784], [6.756, 10.362, 6.504], [8.835, 9.25, 5.236], [0.691, 5.143, 10.092], [4.101, 8.12, 12.399], [10.26, 2.956, 8.877], [2.582, 0.539, 6.669], [6.294, 7.138, 6.726], [2.986, 9.772, 10.556], [7.734, 7.048, 6.046], [1.988, 7.38, 10.855], [8.242, 3.368, 10.449], [3.705, 2.311, 12.383], [5.438, 6.807, 16.053], [1.806, 5.465, 12.556], [1.29, 1.315, 10.29], [10.331, 5.324, 7.658], [4.042, 2.837, 10.825], [10.473, 4.522, 17.237], [8.859, 2.317, 9.45], [2.426, 0.199, 16.749], [3.7, 4.014, 5.978], [5.59, 8.494, 9.226], [3.691, 2.924, 18.043], [1.815, 7.441, 22.257], [5.313, 0.758, 23.785], [0.065, 1.071, 21.959], [5.312, 3.565, 23.723], [3.252, 5.603, 17.97], [8.816, 2.191, 22.252], [5.374, 1.578, 18.311], [8.136, 0.14, 16.709], [1.813, 0.758, 23.78], [3.49, 4.045, 19.743], [7.109, 2.677, 18.098], [5.316, 8.818, 23.731], [5.316, 7.442, 22.262], [5.264, 0.326, 16.621], [1.884, 2.466, 20.09], [3.566, 10.106, 23.357], [2.009, 7.597, 20.073], [0.067, 10.108, 23.355], [7.721, 4.248, 12.919], [3.564, 1.072, 21.965], [8.815, 6.005, 23.782], [5.31, 6.004, 23.785], [7.069, 8.85, 21.78], [2.017, 1.412, 18.166], [0.065, 6.324, 21.963], [8.731, 2.788, 13.691], [5.273, 8.009, 20.047], [1.813, 6.004, 23.778], [3.564, 6.325, 21.962], [1.811, 3.565, 23.718], [7.064, 6.326, 21.97], [0.387, 7.324, 18.149], [3.558, 3.594, 21.768], [0.062, 4.854, 23.347], [6.701, 0.308, 19.156], [0.064, 8.845, 21.777], [2.824, 5.293, 15.222], [10.441, 3.595, 19.568], [3.561, 4.855, 23.349], [5.314, 2.19, 22.256], [8.78, 2.378, 20.152], [7.11, 1.699, 14.624], [7.066, 10.108, 23.361], [1.861, 3.0, 16.514], [1.814, 2.19, 22.249], [7.259, 8.951, 19.645], [1.818, 8.816, 23.726], [8.813, 3.566, 23.721], [0.06, 3.596, 21.764], [5.16, 7.936, 14.085], [5.249, 6.745, 18.245], [0.088, 8.683, 19.625], [6.362, 9.724, 14.193], [7.063, 3.599, 21.77], [7.065, 1.076, 21.971], [8.816, 8.817, 23.734], [0.003, 1.958, 18.241], [3.851, 0.524, 19.109], [7.063, 4.855, 23.354], [6.992, 4.06, 19.628], [3.4, 9.198, 19.681], [8.888, 4.856, 19.458], [8.82, 0.759, 23.782], [8.587, 1.184, 18.289], [1.551, 4.937, 19.709], [5.305, 2.655, 20.114], [8.818, 7.666, 20.175], [9.611, 2.658, 15.521], [3.573, 8.848, 21.775], [7.998, 1.104, 12.418], [8.816, 7.444, 22.262], [3.328, 4.24, 16.587], [3.798, 9.692, 16.526], [3.84, 8.829, 15.061], [9.124, 9.966, 19.211], [8.715, 6.202, 17.258], [6.48, 5.378, 12.511], [6.446, 0.782, 13.259], [5.403, 5.686, 13.865], [1.756, 6.363, 18.701], [5.097, 5.245, 19.875], [3.325, 3.573, 13.331], [3.865, 8.453, 17.88], [6.922, 7.95, 18.02], [7.75, 5.222, 9.255], [6.703, 5.367, 18.12], [6.786, 0.274, 15.68], [1.522, 10.082, 19.329], [8.415, 6.961, 10.429], [7.489, 5.202, 15.487], [0.714, 4.177, 14.475]]}, "structure_after_r2SCAN": {"cell_angstrom": [10.5, 10.5, 29.0], "elements": "O O O O O Si O Si O O O O Si O Si O Si O Si O O O O Si O Si Si Si O Si O O O Si O Si Si O Si Si O O Si O O Si O Si O O O O O O O Si Si O O O O Si O O O O O O Si O O Si O Hf O O O O Hf Hf O O Hf O O Hf O O Hf O Hf O O O O O Hf O Hf O O O O O O O Hf O O O Hf Hf Hf O O Hf O Hf Hf O O O Hf Hf Hf O O O O O O Hf Hf Hf O O Hf O O O O O O Hf Al Al O O Ac Al Al O Al O O O O Ac O Al O O O O", "tags": "00010111010101100110000000010110111000000010110111001100010111111011110112222121121122112121222212112222122121122112121222111122211211121111121211111111111111111111", "positions_angstrom": [[1.98, 3.914, 7.975], [7.871, 2.614, 8.092], [5.545, 5.747, 6.597], [4.411, 7.721, 9.844], [4.013, 0.08, 6.016], [0.914, 1.524, 11.888], [3.217, 5.314, 10.071], [2.243, 4.846, 13.824], [9.98, 6.447, 5.215], [8.996, 0.794, 10.007], [4.756, 4.007, 8.364], [6.622, 9.072, 10.354], [0.583, 4.335, 8.704], [6.8, 7.313, 12.365], [3.347, 8.307, 10.972], [0.914, 9.46, 8.954], [7.845, 2.907, 6.478], [10.382, 2.674, 12.331], [1.983, 0.086, 9.559], [8.814, 4.104, 5.956], [8.344, 1.584, 5.642], [6.611, 7.559, 8.274], [1.002, 4.284, 5.561], [5.262, 9.753, 6.633], [1.362, 9.98, 6.44], [8.335, 0.04, 6.164], [10.143, 5.045, 6.055], [9.056, 0.22, 11.566], [5.351, 8.254, 6.009], [5.976, 5.557, 15.35], [0.058, 0.165, 12.156], [2.798, 0.661, 8.268], [5.095, 4.413, 16.052], [7.647, 8.113, 11.252], [2.373, 1.511, 12.543], [9.176, 7.733, 5.853], [5.084, 4.227, 6.795], [10.095, 8.07, 7.15], [2.203, 3.553, 6.387], [0.196, 9.522, 7.505], [6.27, 3.27, 6.227], [4.989, 9.603, 8.22], [0.402, 3.875, 15.865], [9.394, 0.018, 7.42], [8.614, 9.216, 11.859], [4.444, 4.29, 10.027], [2.123, 1.965, 6.082], [1.929, 5.875, 10.87], [4.985, 1.577, 12.68], [5.752, 5.004, 10.759], [6.756, 10.362, 6.504], [8.835, 9.25, 5.236], [0.676, 5.176, 10.067], [4.044, 8.16, 12.382], [10.26, 2.956, 8.877], [2.582, 0.539, 6.669], [6.294, 7.138, 6.726], [3.002, 9.837, 10.552], [7.734, 7.048, 6.046], [1.976, 7.473, 10.716], [8.217, 3.329, 10.448], [3.691, 2.44, 12.375], [5.518, 7.092, 15.9], [1.902, 5.599, 12.425], [1.291, 1.349, 10.278], [10.331, 5.324, 7.658], [3.962, 2.969, 10.814], [10.474, 4.871, 17.092], [8.86, 2.308, 9.444], [2.494, 0.616, 16.582], [3.7, 4.014, 5.978], [5.632, 8.531, 9.23], [3.719, 3.344, 17.883], [1.88, 7.975, 22.058], [5.378, 1.292, 23.586], [0.13, 1.605, 21.759], [5.377, 4.099, 23.523], [3.324, 6.031, 17.782], [8.881, 2.725, 22.053], [5.437, 2.047, 18.107], [8.239, 0.485, 16.561], [1.878, 1.292, 23.581], [3.543, 4.515, 19.551], [7.176, 3.116, 17.871], [5.382, 9.352, 23.532], [5.381, 7.976, 22.062], [5.321, 0.668, 16.483], [1.948, 2.963, 19.898], [3.631, 10.641, 23.157], [2.074, 8.07, 19.884], [0.132, 10.643, 23.155], [7.737, 4.424, 12.788], [3.63, 1.606, 21.765], [8.881, 6.54, 23.583], [5.376, 6.538, 23.585], [7.134, 9.384, 21.58], [2.078, 1.817, 18.017], [0.13, 6.858, 21.763], [8.726, 2.973, 13.597], [5.35, 8.489, 19.868], [1.879, 6.539, 23.579], [3.63, 6.859, 21.763], [1.876, 4.099, 23.518], [7.13, 6.86, 21.77], [0.482, 7.801, 17.937], [3.624, 4.129, 21.568], [0.128, 5.388, 23.148], [6.772, 0.787, 18.963], [0.13, 9.379, 21.577], [2.887, 5.606, 15.064], [10.501, 4.089, 19.335], [3.626, 5.389, 23.149], [5.379, 2.725, 22.056], [8.814, 2.896, 19.932], [7.126, 1.924, 14.506], [7.131, 10.642, 23.161], [1.894, 3.377, 16.369], [1.879, 2.724, 22.05], [7.325, 9.43, 19.447], [1.883, 9.35, 23.527], [8.879, 4.101, 23.522], [0.125, 4.13, 21.565], [5.171, 8.136, 14.048], [5.323, 7.172, 18.111], [0.146, 9.154, 19.431], [6.423, 9.913, 14.139], [7.128, 4.133, 21.57], [7.13, 1.61, 21.772], [8.882, 9.351, 23.535], [0.068, 2.371, 18.083], [3.933, 0.97, 18.935], [7.128, 5.39, 23.154], [7.095, 4.502, 19.422], [3.473, 9.658, 19.5], [8.958, 5.358, 19.268], [8.885, 1.293, 23.582], [8.652, 1.64, 18.085], [1.603, 5.426, 19.488], [5.375, 3.128, 19.899], [8.882, 8.15, 19.964], [9.659, 2.924, 15.404], [3.639, 9.383, 21.576], [8.022, 1.192, 12.356], [8.881, 7.978, 22.063], [3.377, 4.603, 16.456], [3.839, 10.079, 16.369], [3.882, 9.142, 14.941], [9.192, 10.456, 19.06], [8.79, 6.688, 17.056], [6.461, 5.534, 12.46], [6.467, 0.95, 13.185], [5.393, 5.844, 13.794], [1.853, 6.857, 18.507], [5.156, 5.721, 19.692], [3.326, 3.695, 13.334], [3.903, 8.846, 17.716], [6.963, 8.417, 17.82], [7.793, 5.228, 9.29], [6.778, 5.806, 17.924], [6.846, 0.505, 15.598], [1.593, 10.545, 19.168], [8.43, 7.051, 10.369], [7.57, 5.485, 15.326], [0.734, 4.49, 14.36]]}, "run_times": ["melt and quench of 2 cells with the learned potential PET-MAD, 64 runs (164 atoms): 2,962 to 7,570 s each on 4 vCPUs (AMD EPYC).", "r²SCAN relaxation, 128 runs (164 atoms): 256 to 1,338 s each on 16 vCPUs (AMD EPYC, Intel Xeon).", "HSE06 single point, 4 runs (164 atoms): 573 to 1,251 s each on 16 vCPUs (AMD EPYC, Intel Xeon)."]}